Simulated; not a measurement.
{"formula": "Y6ScSe8", "space_group": "Fm-3m", "property": "optical response and colour of a metal", "method": {"name": "r²SCAN+rVV10", "program": "dft", "known_error": "In our tests on 21 metals, its reflectance near 633 nm missed the measured one by 4 percentage points in the median, but by 19 to 28 in copper, TiN and AuAl₂, and in an earlier test by 38 in VN."}, "notes": ["The spectrum is that of independent particles, without local fields or spin–orbit coupling. The free electrons' damping isn't calculated, but taken as 0.1 eV. The transitions between bands are smeared by 0.1 eV, and their lifetimes, which would smooth peaks and dips, are left out.", "A reflectance is a flat surface's at normal incidence, and the colour is that of its mirror reflection in daylight. They and ε are means over polarisations. The film is free-standing and has that mean ε, and the sunlight is AM1.5G. The sphere is far smaller than the wavelength, and a value for a range is a mean over photon energy. The dip is the lowest clear local minimum from 390 to 750 nm, and its place is only rough.", "The lowest plasmon is taken as the first energy at which ε₁ rises through zero with an ε₂ under 2, or under 5 if that zero is sharp. The strongest peak of energy loss can lie far higher."], "structure": {"cell": {"a": 11.394}, "sites": [["Y", "24d", 0, 0.25, 0.25], ["Sc", "4a", 0, 0, 0], ["Se", "8c", 0.25, 0.25, 0.25], ["Se", "24e", 0.2451, 0, 0]], "relaxed_in": "r²SCAN+rVV10", "starting_structure": "a calculated one from the Alexandria database"}, "values": {"unscreened_plasma_energy_of_free_electrons_eV": 4.23, "lowest_plasmon_eV": 2.04, "interband_onset_eV": null, "width_of_clear_window_above_plasmon_eV": 0.0, "reflectance_percent": {"450 nm": 9, "550 nm": 11, "633 nm": 26, "650 nm": 33}, "permittivity_at_633_nm": {"ε1": -0.44, "ε2": 1.9}, "dip_in_reflectance": {"wavelength_nm": 500, "reflectance_percent": 7}, "interband_ε2": {"0.5 eV": 13, "0.75 eV": 9.4, "1 eV": 3.7, "1.25 eV": 1.5, "1.5 eV": 1.2, "2 eV": 1.7, "3 eV": 0.74, "5 eV": 6.7}, "plasmonic_quality_−ε1/ε2_at_633_nm": 0.23, "colour_CIELAB": {"L*": 43, "a*": 23, "b*": 12, "C*": 26}, "sunlight_absorbed_by_an_opaque_piece_percent": 47, "daylight_through_a_10_nm_film_percent": 83, "absorption_of_a_small_sphere_in_water_um2_per_um3": {"400 to 700 nm": 18, "700 to 1350 nm": 30}, "mean_interband_ε2_from_800_to_2500_nm": 5.1}, "ground_state": {"method": "r²SCAN+rVV10", "program": "dft", "energy_above_hull_meV_per_atom": 7, "magnetic_order": "none"}, "notes_on_the_results": {"notes": ["With the transitions between bands, the lowest plasmon lies at 2.04 eV, where the mean ε₁ rises through zero and ε₂, with the free electrons' part, is 2.0.", "Up to 8 eV, the mean ε₂ of the transitions between bands has local peaks of 1.8 at 2.1 eV, 4.2 at 3.6 eV and 10 at 5.6 eV. It is already over 1 at 0.3 eV, the lowest energy that is looked at, so no onset is given. But it falls under 1 higher up. Counting only energies below 5 eV, it stays there longest from 2.75 eV, and that stretch ends at 3.11 eV. It is over 1 at the plasmon, so no clear window, in which it would stay under 1, opens there.", "Between 0.5 and 5 eV, a small sphere of it in water absorbs with its most prominent peak at 1.65 eV, where its cross-section for each volume is 96 μm² per μm³ and ε is −3.4 + 1.8i. The sphere's plasmon needs ε₁ near −3.5 and a small ε₂."]}, "run_times": {"this_property": ["r²SCAN+rVV10 single point with independent-particle optics (15 atoms, 6×6×6 k-mesh, 242 bands, k·p interpolation between the k-points): 1.9 min on 4 vCPUs (AMD EPYC)."]}}